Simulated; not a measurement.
{"fragment": "O", "formula": "O", "covered_by": "N*, 6 in the cell, or 5.9 a nm²", "face": "Ru(0001)", "about": "Part of a network of reactions for the thermal atomic layer deposition of Ru on itself. The slab was cut from the crystal at rev-vdW-DF2's lattice (a = 2.711, c = 4.276 Å), and is 6.4 Å thick, with its lowest 50% of atoms held. In rev-vdW-DF2's tests of this slab with Cl, CO and an adatom, a finer k-mesh than the energies' moved an energy of adsorption by up to 0.01 eV (0.5%), a wider cell (where the site was the same) by 0.01 eV (0.6%), and more held layers by 0.07 eV (3.3%), where the percentages are of those energies' mean size.", "method": "Plane-wave PAW DFT in our DFT code. rev-vdW-DF2 made the structures and vibrations, from starts that learned potentials proposed, and r²SCAN+rVV10, optB88-vdW and RPBE are single points on those structures. optB88-vdW is close kin to rev-vdW-DF2, so their agreement shows little. RPBE has no dispersion, so it binds large fragments too weakly, to the slab and to each other. A star marks what is adsorbed. Energies are electronic, with no zero-point energy unless they say so. PET-MAD ran with D3 dispersion. The slab is Ru64, with its lowest 32 atoms held, in a cell of 1.02 nm² by 20 Å, with a dipole correction. Its k-mesh is 2×2 shifted for structures and 3×3 shifted for energies, which are extrapolated from a Gaussian smearing of 0.2 eV. Each energy had a search for lower electronic states. rev-vdW-DF2's also tested for a magnet, and the other methods have spin only where it found one. In a bond or a structure the slab's atoms are marked (s) and the layer's (l), and z is from the slab's highest atom under the layer alone. Atoms count as bonded within 1.22 times the sum of their covalent radii plus 0.1 Å, and hollows of different stacking aren't told apart. Wavenumbers are with the slab held still, so by the reduced mass the stretch of a bond to one of its atoms is too low, by up to about half where that atom is much the lighter. The layer is held still too, so the stretch of a heavy atom's bond to one of its light atoms can be several times too low. The layer's copies are spectators, and whatever the equation names is added to them. Every structure has that same count, which stay whole on the slab but are arranged anew, and its energy is taken against the layer alone, as its own search arranged it, which needn't be the lowest way. What is added can squeeze the spectators into the rest of a small cell, which can cost more than on a wide face at this coverage. Only a metal atom that is added, bare or in a complex, may bond to spectators, and not if one of its ligands is their like. Any other bond to one counts as another species, and so as another step. Whether such a layer would form, or last at a process's temperature, isn't tested here.", "the_layer_alone_in_rev-vdW-DF2": {"copies_by_their_bonds": {"N to 3 Ru": 6}}, "known_errors": ["Against 9 binding energies of H, O and small molecules on Ru, Rh and Ir, derived from measurements, the mean absolute error was 0.33 eV (29% of the mean size) in rev-vdW-DF2, 0.49 (43%) in r²SCAN+rVV10, 0.33 (29%) in optB88-vdW and 0.29 (25%) in RPBE. In rev-vdW-DF2, all of them were too strong. RPBE's error is mostly that of NH₃ and two alkanes, which it binds too weakly or not at all. In rev-vdW-DF2, 7 differences between them of over 0.2 eV (0.61 on average) were 25% off, and 100% had the right sign. So rev-vdW-DF2 missed our pass mark (0.2 eV and 25%, with differences under 50% off and 85% right in sign). Trends between faces are barely tested. No measured case had a halogen, a precursor or a large ligand, or was on Mo or a compound.", "That check is of clean faces. Among spectators only two values were checked, water's binding among O on Ru and CO's barrier to burning among O on Rh (with 0.44 of a layer, against the measured 0.5), and the mean absolute error was 0.18 eV (20% of the mean size) in rev-vdW-DF2, 0.33 (37%) in r²SCAN+rVV10, 0.18 (21%) in optB88-vdW and 0.27 (30%) in RPBE. These are too few for a pass.", "A lower arrangement may exist. A fragment that is no step's reactant has seldom had such a start.", "Of 161 random states and tops on covered faces, a search twice as long from another seed found one lower by over 0.1 eV for 29 (18%), by 1.12 eV at most, and only a higher one for 25. It found one for 1 of the 2 that had none.", "In 14 random cases with no spin in the narrower cells, VASP's r²SCAN+rVV10 gave the saddles' heights over their two ends within 0.008 eV of this program's on average (1.0% of their mean size), and 0.04 eV at worst."], "search": "The learned potential PET-MAD relaxed 56 starts, and then 32 changes to the lowest. Another learned potential relaxed the lowest again. DFT relaxed 4 of the proposed structures.", "reaction": "H2O(g) → O* + H2(g)", "its_energy_eV": {"covered": {"rev-vdW-DF2": 0.14, "r²SCAN+rVV10": 0.15, "optB88-vdW": 0.1, "RPBE": 0.59, "range": "0.49 eV, 200% of their mean size (0.05 eV without RPBE)", "signs": "agree"}, "clean": {"rev-vdW-DF2": -0.63, "r²SCAN+rVV10": -0.72, "optB88-vdW": -0.68, "RPBE": -0.18}}, "rise_from_the_clean_face_eV": {"rev-vdW-DF2": 0.77, "r²SCAN+rVV10": 0.87, "optB88-vdW": 0.79, "RPBE": 0.77, "range": "0.10 eV, 12% of their mean size (0.10 eV without RPBE)", "signs": "agree"}, "in_rev-vdW-DF2": {"bonded": "O to 3 Ru", "bonded_on_the_clean_face": "O to 3 Ru", "bonds_to_the_slab_Å": {"O1–Ru(s)": [1.96, 2.04, 2.05]}, "bader_charge_e": -0.78, "work_function_eV": {"the_layer_alone": 5.84, "with_it": 6.02}, "wavenumbers_cm-1": "354 396 510", "to_the_nearest_spectators_Å": ["O1–N(l) 2.78", "O1–N(l) 2.91", "O1–N(l) 2.97"], "structure_Å": "O1 0.00 0.00 1.24; Ru(s) -1.39 -0.89 0.02; Ru(s) -0.03 1.44 -0.09; Ru(s) 1.32 -0.90 -0.03; N(l) 2.77 -0.21 1.04; N(l) -2.90 -0.03 1.04; N(l) -1.39 -2.62 1.03"}, "run_times": ["a search for a fragment's layers with the learned potential PET-MAD (84 atoms): 798 s on 16 vCPUs (AMD EPYC).", "anneals by molecular dynamics, and relaxations with a learned potential, and not DFT (70 atoms): 89 s on one shared H100.", "relaxations with a learned potential, and not DFT, 2 runs (70 to 71 atoms): 1 s each on one shared H100.", "rev-vdW-DF2 relaxation of a slab in our DFT code, 8 runs (70 to 71 atoms): 25 to 80 s each on 16 vCPUs (AMD EPYC, Intel Xeon).", "rev-vdW-DF2 single point on a slab in our DFT code, with a search for lower electronic states, 4 runs (70 to 71 atoms): 21 to 316 s each on 16 vCPUs (AMD EPYC, Intel Xeon).", "a search for a fragment's poses with the learned potential PET-MAD (65 atoms): 27 s on 16 vCPUs (AMD EPYC).", "a search for a fragment's poses among spectators with the learned potential PET-MAD (71 atoms): 124 s on 16 vCPUs (Intel Xeon).", "r²SCAN+rVV10 single point on a slab in our DFT code, with a search for lower electronic states, 2 runs (70 to 71 atoms): 170 to 227 s each on 16 vCPUs (Intel Xeon).", "optB88-vdW single point on a slab in our DFT code, with a search for lower electronic states, 2 runs (70 to 71 atoms): 46 to 85 s each on 16 vCPUs (Intel Xeon).", "RPBE single point on a slab in our DFT code, with a search for lower electronic states, 2 runs (70 to 71 atoms): 106 to 190 s each on 16 vCPUs (Intel Xeon).", "rev-vdW-DF2 force constants of an adsorbate by finite differences in our DFT code (71 atoms): 202 s on 16 vCPUs (AMD EPYC)."]}